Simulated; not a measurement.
{"formula": "Cs3CaCu2F9", "space_group": "C2", "property": "Bader charges", "method": {"name": "r²SCAN+U (U = 3 eV on Cu), with Bader's analysis of the density", "program": "our DFT code", "known_error": "In our tests on over 100 crystals, our DFT code's and VASP's mean charges of an element differed by 0.01 e in the median, and by about 0.3 e at most, in perchlorates, where our DFT code's match a calculation with all the electrons."}, "notes": ["Sites are numbered by element in the order of the structure's list, and are given only where an element's atoms differ by 0.05 e or more.", "A Bader charge is not an oxidation state: in a salt it's usually smaller, and in an alloy it also counts how the atoms share the space.", "Our own script averages the atoms' charges, and gives any maximum of the density on a bond between two like atoms of a non-metal or metalloid to those atoms.", "The remaining notes are on the crystal's structure and ground state.", "In our tests on five chlorides and bromides, the gap in r²SCAN with a U was up to 1.5 eV too narrow. We have tested no fluoride, whose gap may be several eV too narrow.", "r²SCAN+U can choose the wrong magnetic order, or give one to a crystal that really has none.", "With a U, an order of the d orbitals can distort a crystal far more than it really does."], "structure": {"cell": {"a": 10.484, "b": 6.272, "c": 7.588, "beta": 93.91}, "sites": [["Cs", "2a", 0, 0, 0], ["Cs", "4c", 0.1714, 0.5117, 0.6792], ["Ca", "2b", 0, 0.0198, 0.5], ["Cu", "4c", 0.1545, 0.5104, 0.1768], ["F", "2a", 0, 0.4867, 0], ["F", "4c", 0.0761, 0.7668, 0.3349], ["F", "4c", 0.0846, 0.2866, 0.3189], ["F", "4c", 0.1853, 0.0056, 0.6717], ["F", "4c", 0.2304, 0.7033, 0.028]], "relaxed_in": "r²SCAN+U (U = 3 eV on Cu)", "starting_structure": "a calculated one from the Alexandria database"}, "values": {"mean_charges_e": {"Cs": 0.91, "Ca": 1.67, "Cu": 1.42, "F": -0.8}, "charges_of_unlike_sites_e": {"F1": -0.78, "F2": -0.84, "F3": -0.81, "F4": -0.8, "F5": -0.78}, "mean_basin_volumes_Å3": {"Cs": 30.1, "Ca": 11.7, "Cu": 9.8, "F": 14.2}}, "ground_state": {"method": "r²SCAN+U", "program": "our DFT code", "energy_above_hull_meV_per_atom": 24, "magnetic_order": "antiferromagnetic"}, "notes_on_the_results": {"notes": ["The remaining notes are on the crystal's structure and ground state.", "The crystal's relaxation began in space group P-3m1 with 15 atoms in the primitive cell, and didn't keep that symmetry."]}, "run_times": {"this_property": ["Our DFT code, r²SCAN+U single point with Bader charges (30 atoms, 72 k-points, spin-polarised): 71 s on 16 vCPUs (Intel Xeon)."]}}